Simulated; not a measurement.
{"formula": "YPdGe", "space_group": "Imm2", "property": "orbital make-up of the electronic states", "method": {"name": "r²SCAN, with Löwdin's projections of the states", "program": "our DFT code", "known_error": "In our tests on 61 crystals, our DFT code and VASP agreed within 0.05 eV on a centre and 1 point on a share nine times in ten, but another choice of orbitals often changes a share by 10 to 60% of itself, and typically moves a centre by 0.1 eV, or by 0.3 for an early metal's d and 0.7 for a metal's p."}, "notes": ["Our DFT code projects the states on free atoms' orbitals, made orthogonal by Löwdin's method, and our own script averages over energy, so counts and shares are approximate.", "A shell's centre is the mean energy of the middle 80% of its filled states, over all its element's atoms, and its marks are the means around their 10% and 90% points. Its count includes its share of the bonds, so a formally empty shell has one too.", "Energies are from the Fermi level, and states are counted down to −12 eV, or −17 for Y 4d, Ge 4s and Ge 4p. A shell may have gaps between its marks, so its centre is a mean and needn't be a level. Weight in a distant band can pull a mark far out, and the centre too.", "Densities of states are of both spins, and are converged to about 5%, except beside narrow peaks and in dips. Those at the Fermi level are averaged over about 0.1 eV, so beside a steep edge they take in its tail.", "The rest of the states lies in shells that aren't named, such as most elements' outer s, or in no orbital, as between the atoms. Most metals' empty p shells aren't projected on, so their neighbours' counts and shares take in part of that weight.", "The d shell of Y is wide enough to take in part of the neighbours' states, so its weight in the filled states and at the Fermi level can be too high."], "values": {"filled_shells": {"Y 4d": {"electrons_per_atom": 2.0, "centre_eV": -2.6, "lower_mark_eV": -7.2, "upper_mark_eV": -0.4}, "Pd 4d": {"electrons_per_atom": 9.2, "centre_eV": -3.51, "lower_mark_eV": -4.7, "upper_mark_eV": -2.0}, "Ge 4s": {"electrons_per_atom": 1.4, "centre_eV": -8.9, "lower_mark_eV": -10.1, "upper_mark_eV": -4.3}, "Ge 4p": {"electrons_per_atom": 3.1, "centre_eV": -2.84, "lower_mark_eV": -5.0, "upper_mark_eV": -0.6}}, "states_at_the_fermi_level_per_eV_per_atom": 0.36, "mean_states_per_eV_per_atom_in_ranges_from_the_fermi_level": {"−1.5 to 0 eV": 0.56, "−0.3 to 0 eV": 0.36, "0 to 0.3 eV": 0.32, "0 to 1.5 eV": 0.45}, "shares_at_the_fermi_level_percent": {"Y 4d": 39, "Ge 4p": 35, "Pd 4d": 19, "Ge 4s": 1, "the rest": 6}, "states_at_the_fermi_level_per_eV_per_atom_of_its_element": {"Y 4d": 0.42, "Pd 4d": 0.21, "Ge 4s": 0.016, "Ge 4p": 0.38}}, "structure": {"cell": {"a": 4.379, "b": 21.073, "c": 7.587}, "sites": [["Y", "2a", 0, 0, 0], ["Y", "2b", 0, 0.5, 0.0838], ["Y", "4d", 0, 0.1665, 0.0839], ["Y", "4d", 0, 0.3327, 0.0083], ["Pd", "4d", 0, 0.0719, 0.3725], ["Pd", "4d", 0, 0.233, 0.7164], ["Pd", "4d", 0, 0.396, 0.3768], ["Ge", "4d", 0, 0.0944, 0.7044], ["Ge", "4d", 0, 0.2647, 0.3872], ["Ge", "4d", 0, 0.4356, 0.7038]], "relaxed_in": "r²SCAN", "starting_structure": "a calculated one from the Materials Project"}, "ground_state": {"method": "r²SCAN", "program": "our DFT code", "energy_above_hull_meV_per_atom": 0, "magnetic_order": "none"}, "notes_on_the_results": {"notes": ["Within 1.5 eV of the Fermi level the density of states, per eV and atom and averaged over about 0.1 eV, is highest (0.84) at −1.40 eV. Within 1.5 eV of the Fermi level it is lowest (0.22) at +0.40 eV."]}, "run_times": {"this_property": ["Our DFT code, r²SCAN single point with density of states (18 atoms, 8×8×8 k-mesh, 15×15×15 k-mesh for the density of states): 4.8 min on 16 vCPUs (AMD EPYC)."]}}